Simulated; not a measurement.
{"formula": "CuRuTeO6", "space_group": "C2/c", "property": "phonon spectrum", "method": {"name": "harmonic phonons by finite displacements in r²SCAN", "program": "The DFT code for the forces and phonopy 4.13 for the interpolation, with our own scripts for the force constants and sums", "known_error": "In our tests on crystals that r²SCAN makes magnetic metals, the highest optical frequency at Γ, without any longitudinal shift, was typically 4% from the measured one and at worst 19% (12 crystals), but it gave a stable ferromagnet (hcp Co) a large imaginary mode in two programs."}, "notes": ["The force constants are from frozen waves at 6 distinct wavevectors, on a superlattice that is at least 10 Å across. The softest waves were calculated again with more k-points.", "The electrons are smeared by 0.15 eV, which weakens any anomaly that comes from the Fermi surface.", "The sums over the modes are given whether or not the crystal survives to each temperature, and leave out anharmonicity, thermal expansion, the electrons' part and the spins' part.", "The k-points can move a metal's low modes far: in our tests a denser mesh raised one by half in one metal, and made a large imaginary one real in another.", "The spectrum is that of this magnetic state, and weak moments that the real metal lacks could hide an instability.", "An instability that the Fermi surface causes between the calculated wavevectors could be missed, as could a weak one to a uniform strain.", "The Debye temperature is that of a Debye spectrum with the same mean frequency, and can lie far from the usual one, which rests on the sound waves.", "The dispersion's lines are in the reciprocal axes of the conventional cell, and run from Γ up to the wave that doubles the primitive cell. A point with * is interpolated, which is least sure for the lowest branches, and can make a real mode imaginary.", "Wavevectors q are in the reciprocal axes of the conventional cell. After ≡ comes the shortest equivalent one.", "The values leave out spin–orbit coupling.", "The remaining notes are on the crystal's structure and ground state.", "r²SCAN binds monovalent Cu in oxides too weakly against divalent Cu and the metal, by about 0.1 eV for each Cu atom in our test against measurement. So it makes Cu₂O unstable against CuO and Cu, though the real one is stable.", "Without a U, r²SCAN can turn an insulating oxide or halide with moments into a metal.", "The magnetic orders were compared without spin–orbit coupling, which is strong on Ru, and can change which is lowest.", "r²SCAN can give a metal moments that are too large, or that the real one lacks, and can choose the wrong order."], "caution": "Some of these results are doubtful; see the notes after them.", "values": {"has_imaginary_modes": false, "highest_frequency_cm-1": 653, "optical_frequencies_at_gamma_cm-1": [42, 56, 98, 102, 134, 142, 145, 155, 156, 173, 191, 218, 234, 265, 268, 275, 290, 296, 303, 309, 313, 321, 328, 337, 349, 353, 375, 426, 428, 429, 449, 485, 496, 510, 515, 527, 531, 543, 548, 566, 569, 576, 581, 584, 586, 601, 614, 634, 634, 638, 644], "frequencies_at_zone_boundary_cm-1": {"q = (0, 0, 1/2)": [28, 28, 39, 39, 83, 83, 105, 105, 146, 146, 164, 164, 178, 178, 241, 241, 249, 249, 277, 277, 305, 305, 309, 309, 325, 325, 344, 344, 366, 366, 425, 425, 440, 440, 496, 496, 523, 523, 529, 529, 542, 542, 557, 557, 573, 573, 584, 584, 624, 624, 627, 627, 640, 640], "q = (1/2, 1/2, 0)": [56, 75, 85, 97, 99, 109, 128, 129, 138, 145, 161, 172, 175, 189, 206, 222, 229, 240, 253, 276, 282, 285, 287, 291, 317, 324, 345, 347, 364, 380, 392, 403, 452, 457, 479, 497, 515, 518, 520, 531, 533, 548, 563, 566, 573, 576, 582, 587, 606, 612, 629, 634, 645, 649], "q = (1/2, 1/2, 1/2)": [66, 74, 90, 94, 99, 107, 124, 130, 141, 145, 160, 163, 180, 189, 211, 218, 239, 242, 254, 257, 283, 285, 300, 302, 310, 319, 340, 345, 375, 382, 390, 393, 457, 457, 487, 493, 513, 519, 522, 528, 540, 546, 560, 561, 568, 575, 592, 595, 600, 612, 620, 637, 645, 650], "q = (1, 0, 0) ≡ (0, 1, 0)": [83, 88, 89, 89, 98, 110, 118, 131, 134, 143, 148, 157, 187, 190, 194, 227, 228, 238, 243, 261, 268, 280, 287, 291, 319, 337, 337, 358, 372, 382, 392, 410, 453, 467, 485, 497, 508, 512, 518, 521, 532, 546, 551, 561, 574, 576, 584, 587, 603, 608, 629, 642, 645, 650], "q = (1, 0, 1/2) ≡ (0, 1, 1/2)": [89, 89, 91, 91, 104, 104, 124, 124, 141, 141, 152, 152, 188, 188, 204, 204, 235, 235, 256, 256, 270, 270, 300, 300, 321, 321, 342, 342, 380, 380, 402, 402, 463, 463, 490, 490, 512, 512, 519, 519, 542, 542, 558, 558, 562, 562, 592, 592, 610, 610, 629, 629, 650, 650]}, "dispersion_cm-1": {"(ζ, 0, 0)": {"ζ = 0": [0, 0, 0, 42, 56, 98, 102, 134, 142, 145, 155, 156, 173, 191, 218, 234, 265, 268, 275, 290, 296, 303, 309, 313, 321, 328, 337, 349, 353, 375, 426, 428, 429, 449, 485, 496, 510, 515, 527, 531, 543, 548, 566, 569, 576, 581, 584, 586, 601, 614, 634, 635, 638, 644], "ζ = 1/2*": [64, 72, 83, 88, 105, 112, 127, 129, 141, 146, 150, 162, 175, 180, 215, 219, 233, 250, 265, 271, 279, 287, 301, 306, 317, 328, 332, 339, 373, 391, 396, 413, 436, 436, 486, 495, 512, 517, 518, 534, 536, 542, 553, 569, 569, 575, 588, 591, 605, 612, 627, 635, 646, 649], "ζ = 1": [83, 88, 89, 89, 98, 110, 118, 131, 134, 143, 148, 157, 187, 190, 194, 227, 228, 238, 243, 261, 268, 280, 287, 291, 319, 337, 337, 358, 372, 382, 392, 410, 453, 467, 485, 497, 508, 512, 518, 521, 532, 546, 551, 561, 574, 576, 584, 587, 603, 608, 629, 642, 645, 650]}, "(0, ζ, 0)": {"ζ = 0": [0, 0, 0, 42, 56, 98, 102, 134, 142, 145, 155, 156, 173, 191, 218, 234, 265, 268, 275, 290, 296, 303, 309, 313, 321, 328, 337, 349, 353, 375, 426, 428, 429, 449, 485, 496, 510, 515, 527, 531, 543, 548, 566, 569, 576, 581, 584, 586, 601, 614, 634, 635, 638, 644], "ζ = 1/2*": [40, 61, 76, 90, 98, 115, 117, 122, 139, 146, 155, 157, 172, 178, 219, 220, 234, 247, 251, 284, 284, 298, 299, 316, 317, 333, 334, 350, 380, 381, 394, 413, 430, 451, 494, 507, 513, 517, 522, 524, 534, 540, 561, 561, 572, 576, 585, 585, 610, 621, 624, 640, 640, 648], "ζ = 1": [83, 88, 89, 89, 98, 110, 118, 131, 134, 143, 148, 157, 187, 190, 194, 227, 228, 238, 243, 261, 268, 280, 287, 291, 319, 337, 337, 358, 372, 382, 392, 410, 453, 467, 485, 497, 508, 512, 518, 521, 532, 546, 551, 561, 574, 576, 584, 587, 603, 608, 629, 642, 645, 650]}, "(0, 0, ζ)": {"ζ = 0": [0, 0, 0, 42, 56, 98, 102, 134, 142, 145, 155, 156, 173, 191, 218, 234, 265, 268, 275, 290, 296, 303, 309, 313, 321, 328, 337, 349, 353, 375, 426, 428, 429, 449, 485, 496, 510, 515, 527, 531, 543, 548, 566, 569, 576, 581, 584, 586, 601, 614, 634, 635, 638, 644], "ζ = 1/4*": [15, 21, 37, 45, 51, 98, 103, 120, 144, 146, 160, 161, 173, 187, 224, 238, 260, 263, 271, 286, 301, 304, 309, 311, 322, 327, 340, 348, 357, 372, 425, 427, 433, 446, 489, 501, 510, 519, 528, 531, 542, 549, 564, 565, 568, 576, 584, 586, 613, 618, 631, 635, 636, 643], "ζ = 1/2": [28, 28, 39, 39, 83, 83, 105, 105, 146, 146, 164, 164, 178, 178, 241, 241, 249, 249, 277, 277, 305, 305, 309, 309, 325, 325, 344, 344, 366, 366, 425, 425, 440, 440, 496, 496, 523, 523, 529, 529, 542, 542, 557, 557, 573, 573, 584, 584, 624, 624, 627, 627, 640, 640]}}, "density_of_states": {"bin_width_cm-1": 40, "percent_of_modes": [0, 4, 8, 9, 5, 5, 7, 8, 6, 5, 3, 3, 8, 8, 10, 7, 4]}, "mean_frequency_cm-1": 361, "mean_frequency_by_element_cm-1": {"Cu": 139, "Ru": 243, "Te": 219, "O": 441}, "debye_temperature_of_the_mean_frequency_K": 692, "widest_gap_cm-1": 12, "branch_groups": [{"branches": 34, "range_cm-1": [0, 467], "kinetic_energy_percent": {"O": 51, "Cu": 18, "Ru": 16, "Te": 16}}, {"branches": 20, "range_cm-1": [479, 653], "kinetic_energy_percent": {"O": 93}}], "zero_point_energy_meV_per_atom": 67.1, "vibrational_free_energy_meV_per_atom": {"50 K": 67, "100 K": 65, "200 K": 56, "298 K": 40, "600 K": -45, "1000 K": -214}, "vibrational_entropy_J_per_K_mol_atoms": {"50 K": 1.4, "100 K": 4.8, "200 K": 12.4, "298 K": 19.2, "600 K": 34.1, "1000 K": 46.3}, "isochoric_heat_capacity_J_per_K_mol_atoms": {"50 K": 2.9, "100 K": 7.4, "200 K": 14.8, "298 K": 18.9, "600 K": 23.1, "1000 K": 24.3}, "isochoric_specific_heat_at_298_K_J_per_g_K": 0.439, "mean_on_site_force_constant_N_per_m": {"Cu": 86, "Ru": 481, "Te": 548, "O": 205}, "rms_displacement_along_one_axis_at_298_K_Å": {"Cu": 0.1, "Ru": 0.07, "Te": 0.07, "O": 0.084}, "rms_displacement_along_one_axis_at_0_K_Å": {"Cu": 0.047, "Ru": 0.032, "Te": 0.031, "O": 0.055}, "rms_displacement_by_axis_at_298_K_Å": {"Cu": {"a": 0.108, "b": 0.08, "c": 0.112}, "Ru": {"a": 0.065, "b": 0.069, "c": 0.075}, "Te": {"a": 0.066, "b": 0.069, "c": 0.075}, "O": {"a": 0.083, "b": 0.084, "c": 0.086}}}, "structure": {"cell": {"a": 5.215, "b": 8.728, "c": 8.913, "beta": 94.05}, "sites": [["Cu", "4a", 0, 0, 0], ["Ru", "4e", 0, 0.3294, 0.25], ["Te", "4e", 0, 0.6646, 0.25], ["O", "8f", 0.1331, 0.4979, 0.134], ["O", "8f", 0.1629, 0.1793, 0.6317], ["O", "8f", 0.1684, 0.1706, 0.1306]], "relaxed_in": "r²SCAN", "starting_structure": "a calculated one from the Alexandria database"}, "ground_state": {"method": "r²SCAN", "program": "dft", "energy_above_hull_meV_per_atom": 72, "magnetic_order": "ferromagnetic"}, "notes_on_the_results": {"notes": ["The zone's boundary is listed only where a wave doubles the cell. The softest mode there has 35% of its kinetic energy on Te, 28% on Ru, 27% on O and 10% on Cu, and moves the atoms mostly along b.", "It's calculated as a metal, without LO–TO splitting, so if the real crystal has a gap, the top of each band of modes may be too low.", "The forces are those of its calculated ferromagnetic order at 0 K.", "The remaining notes are on the crystal's structure and ground state.", "The crystal's relaxation began in space group P-31c with 18 atoms in the primitive cell, and didn't keep that symmetry."]}, "run_times": {"this_property": ["r²SCAN single point, 149 runs (spin-polarised): from 29 s (18 atoms, 240 k-points) to 5.8 min (36 atoms, 240 k-points) on 16 vCPUs (AMD EPYC), summing to 5.3 h.", "phonopy, phonon spectrum and thermal properties from given force constants (18 atoms): 2 s on 4 vCPUs (AMD EPYC).", "phonopy, phonon density of states from given force constants (18 atoms): 2 s on 4 vCPUs (AMD EPYC).", "phonopy, phonon dispersion from given force constants (18 atoms): 2 s on 4 vCPUs (AMD EPYC).", "Together these used 85 vCPU-hours."]}}